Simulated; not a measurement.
{"formula": "SrB6", "space_group": "Pm-3m", "property": "relaxed structure and ground state", "method": {"name": "RPBE", "program": "dft", "in_general": "The crystal is relaxed with density functional theory in a plane-wave PAW code, using RPBE, a GGA functional, with spin. DFT starts from a learned potential's guess (PET-MAD or PET-OMat) where that lies near the starting structure, and from the starting structure too where the guess goes far. A few collinear magnetic orders are tried wherever a moment survives, and the relaxation keeps the starting symmetry unless such an order lowers it. All this is at 0 K, for perfectly ordered crystals, without zero-point energy, spin–orbit coupling, a Hubbard U or long-range dispersion forces."}, "values": {"volume_Å3_per_atom": 10.8, "density_g_per_cm3": 3.35, "formation_energy_eV_per_atom": -0.445, "band_gap_eV": 0.0, "magnetic_order": "none"}, "structure": {"cell": {"a": 4.228}, "sites": [["Sr", "1a", 0, 0, 0], ["B", "6f", 0.2034, 0.5, 0.5]], "relaxed_in": "RPBE", "starting_structure": "a measured one from the Crystallography Open Database", "before_relaxation": {"space_group": "Pm-3m", "cell": {"a": 4.19}, "sites": [["Sr", "1a", 0, 0, 0], ["B", "6f", 0.207, 0.5, 0.5]]}}, "measured": ["Measured at an unlisted temperature: a = 4.190 Å (Wyckoff, The Structure of Crystals, supplement to the second edition, 1935; COD 5910016). Cells that old were often given in kX units, and so may be 0.2% too short. The relaxed volume is 2.8% larger. In the measured cell, the relaxed fractional coordinates put every atom within 0.02 Å of its measured place."], "notes_on_the_results": {"notes": ["Relaxed SrB₆: space group Pm-3m, 7 atoms in the primitive cell, 10.80 Å³ per atom, 3.35 g/cm³", "Neighbours: Sr has 24 B at 3.11 Å. B has 5 B (1 at 1.72 and 4 at 1.77 Å) and 4 Sr at 3.11 Å.", "Formation energy: −0.445 eV per atom, from fcc Sr (space group Fm-3m, ferromagnetic in RPBE, unlike the real metal) and α-rhombohedral B (space group R-3m).", "Magnetism: no moments survive from a start with parallel spins.", "Band gap (RPBE): none, or under 0.05 eV, as the valence and conduction bands touch or nearly do. They are at most 0.03 eV apart, and the search goes no further. The density of states at the Fermi level, averaged over about 0.1 eV, is under 0.02 per eV per atom."]}, "run_times": {"this_calculation": ["The learned potential PET-MAD, first guess at the structure, which DFT may not use (7 atoms): 11 s on 4 vCPUs (Intel Xeon).", "RPBE single point, 4 runs (7 atoms): from 2 s (500 k-points) to 3 s (256 k-points, spin-polarised, light settings) on 4 vCPUs (AMD EPYC), summing to 10 s.", "RPBE relaxation (7 atoms, 500 k-points, 6 steps): 4 s on 4 vCPUs (AMD EPYC).", "RPBE single point with band energies, 4 runs (7 atoms, 500 k-points): from 2 s (bands at 10 k-points) to 5 s (bands at 339 k-points) on 4 vCPUs (AMD EPYC), summing to 13 s.", "Together these used 2.5 vCPU-minutes."]}}